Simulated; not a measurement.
{"series": "dissociative adsorption, as the site changes (reaction: C₃H₈(g) → CH(CH₃)₂* + H*; crystal: 4H-SiC; face: (000-1) with bilayer steps; cover of the other sites: H)", "what_changes": "the site", "about": "These values are gathered from the members' own records, and the series may have further members that aren't given here. A pair of members is compared in the methods that have both. The methods disagree on it if two put it in opposite orders, each by more than any stated margin, and it's otherwise too close to tell if one is within that margin. Signs are counted likewise. A percentage is null where the mean size is within the margin. Agreement between methods doesn't show that they're right.", "quantities": [{"quantity": "the barrier from the lowest earlier minimum on the surface to the saddle, in eV", "methods_and_checks": ["Plane-wave PAW DFT on slabs in the DFT code, with no zero-point terms. A learned potential proposed the structures, r²SCAN+rVV10 converged them, and any other method is a single point on those. This sort of step missed our check against measurements. Against 3 measured activation energies of hydrides' and HCl's sticking on Si(001) and Ge(001), with zero-point terms added and the lowest of our mechanisms for each, r²SCAN+rVV10 was off by 0.33 eV on average (98% of their mean size), and too low in each. On the same structures the error was 0.26 eV (77%) in HSE06-D3(BJ), 0.21 eV (62%) in rev-vdW-DF2, 0.19 eV (57%) in RPBE. An apparent activation energy of sticking is only a rough measure of the saddle's energy from the gas. RPBE has no dispersion term, so can put a state that dispersion binds, as it does a large adsorbed molecule, far too high. The methods' agreement is therefore also counted without it."], "members": [{"member": "at an atom of a step's edge and a top atom bonded to it (bare Si and bare C)", "r²SCAN+rVV10": 1.54, "HSE06-D3(BJ)": 1.55, "rev-vdW-DF2": 1.53, "RPBE": 1.76, "ωB97M-V": 1.73}, {"member": "at an atom of a step's edge and the lower terrace's nearest (bare Si and bare C)", "r²SCAN+rVV10": 0.69, "HSE06-D3(BJ)": 0.56, "rev-vdW-DF2": 0.54, "RPBE": 1.07}, {"member": "at two neighbouring atoms of a step's edge (bare Si and bare Si)", "note": "Its own record lists a doubt. The program warned of one of its states in rev-vdW-DF2 and RPBE.", "r²SCAN+rVV10": 1.0, "HSE06-D3(BJ)": 0.93, "rev-vdW-DF2": 0.77, "RPBE": 1.3, "ωB97M-V": 0.8}], "agreement": {"margin": 0.03, "all methods but RPBE": {"on_each_member's_sign": {"agree": 3, "disagree": 0}, "on_each_pair's_order": {"agree": 3, "disagree": 0}}, "all methods": {"on_each_member's_sign": {"agree": 3, "disagree": 0}, "on_each_pair's_order": {"agree": 3, "disagree": 0}}, "HSE06-D3(BJ) against r²SCAN+rVV10": {"on_each_member's_sign": {"agree": 3, "disagree": 0}, "on_each_pair's_order": {"agree": 3, "disagree": 0}, "mean_difference": -0.0633, "mean_absolute_difference_as_percent_of_the_mean_size": 6.5, "mean_absolute_difference_in_changes_between_members_as_percent_of_their_mean_size": 16.5}, "rev-vdW-DF2 against r²SCAN+rVV10": {"on_each_member's_sign": {"agree": 3, "disagree": 0}, "on_each_pair's_order": {"agree": 3, "disagree": 0}, "mean_difference": -0.13, "mean_absolute_difference_as_percent_of_the_mean_size": 12.1, "mean_absolute_difference_in_changes_between_members_as_percent_of_their_mean_size": 25.9}, "ωB97M-V against r²SCAN+rVV10": {"on_each_member's_sign": {"agree": 2, "disagree": 0}, "on_each_pair's_order": {"agree": 1, "disagree": 0}, "mean_difference": -0.005, "mean_absolute_difference_as_percent_of_the_mean_size": 15.4, "mean_absolute_difference_in_changes_between_members_as_percent_of_their_mean_size": 72.2}, "RPBE against r²SCAN+rVV10": {"on_each_member's_sign": {"agree": 3, "disagree": 0}, "on_each_pair's_order": {"agree": 3, "disagree": 0}, "mean_difference": 0.3, "mean_absolute_difference_as_percent_of_the_mean_size": 27.9, "mean_absolute_difference_in_changes_between_members_as_percent_of_their_mean_size": 18.8}}}, {"quantity": "the largest rise on the whole way from the reactants to the products, any desorption included, in eV", "methods_and_checks": ["Plane-wave PAW DFT on slabs in the DFT code, with no zero-point terms. A learned potential proposed the structures, r²SCAN+rVV10 converged them, and any other method is a single point on those. This sort of step missed our check against measurements. Against 3 measured activation energies of hydrides' and HCl's sticking on Si(001) and Ge(001), with zero-point terms added and the lowest of our mechanisms for each, r²SCAN+rVV10 was off by 0.33 eV on average (98% of their mean size), and too low in each. On the same structures the error was 0.26 eV (77%) in HSE06-D3(BJ), 0.21 eV (62%) in rev-vdW-DF2, 0.19 eV (57%) in RPBE. An apparent activation energy of sticking is only a rough measure of the saddle's energy from the gas. RPBE has no dispersion term, so can put a state that dispersion binds, as it does a large adsorbed molecule, far too high. The methods' agreement is therefore also counted without it."], "members": [{"member": "at an atom of a step's edge and a top atom bonded to it (bare Si and bare C)", "r²SCAN+rVV10": 1.54, "HSE06-D3(BJ)": 1.55, "rev-vdW-DF2": 1.53, "RPBE": 2.0, "ωB97M-V": 1.73}, {"member": "at an atom of a step's edge and the lower terrace's nearest (bare Si and bare C)", "r²SCAN+rVV10": 0.69, "HSE06-D3(BJ)": 0.56, "rev-vdW-DF2": 0.54, "RPBE": 1.25}, {"member": "at two neighbouring atoms of a step's edge (bare Si and bare Si)", "note": "Its own record lists a doubt. The program warned of one of its states in rev-vdW-DF2 and RPBE.", "r²SCAN+rVV10": 1.0, "HSE06-D3(BJ)": 0.93, "rev-vdW-DF2": 0.77, "RPBE": 1.47, "ωB97M-V": 0.8}], "agreement": {"margin": 0.03, "all methods but RPBE": {"on_each_member's_sign": {"agree": 3, "disagree": 0}, "on_each_pair's_order": {"agree": 3, "disagree": 0}}, "all methods": {"on_each_member's_sign": {"agree": 3, "disagree": 0}, "on_each_pair's_order": {"agree": 3, "disagree": 0}}, "HSE06-D3(BJ) against r²SCAN+rVV10": {"on_each_member's_sign": {"agree": 3, "disagree": 0}, "on_each_pair's_order": {"agree": 3, "disagree": 0}, "mean_difference": -0.0633, "mean_absolute_difference_as_percent_of_the_mean_size": 6.5, "mean_absolute_difference_in_changes_between_members_as_percent_of_their_mean_size": 16.5}, "rev-vdW-DF2 against r²SCAN+rVV10": {"on_each_member's_sign": {"agree": 3, "disagree": 0}, "on_each_pair's_order": {"agree": 3, "disagree": 0}, "mean_difference": -0.13, "mean_absolute_difference_as_percent_of_the_mean_size": 12.1, "mean_absolute_difference_in_changes_between_members_as_percent_of_their_mean_size": 25.9}, "ωB97M-V against r²SCAN+rVV10": {"on_each_member's_sign": {"agree": 2, "disagree": 0}, "on_each_pair's_order": {"agree": 1, "disagree": 0}, "mean_difference": -0.005, "mean_absolute_difference_as_percent_of_the_mean_size": 15.4, "mean_absolute_difference_in_changes_between_members_as_percent_of_their_mean_size": 72.2}, "RPBE against r²SCAN+rVV10": {"on_each_member's_sign": {"agree": 3, "disagree": 0}, "on_each_pair's_order": {"agree": 3, "disagree": 0}, "mean_difference": 0.497, "mean_absolute_difference_as_percent_of_the_mean_size": 46.1, "mean_absolute_difference_in_changes_between_members_as_percent_of_their_mean_size": 11.8}}}, {"quantity": "the saddle's energy from the gas, in eV", "methods_and_checks": ["Plane-wave PAW DFT on slabs in the DFT code, with no zero-point terms. A learned potential proposed the structures, r²SCAN+rVV10 converged them, and any other method is a single point on those. This sort of step missed our check against measurements. Against 3 measured activation energies of hydrides' and HCl's sticking on Si(001) and Ge(001), with zero-point terms added and the lowest of our mechanisms for each, r²SCAN+rVV10 was off by 0.33 eV on average (98% of their mean size), and too low in each. On the same structures the error was 0.26 eV (77%) in HSE06-D3(BJ), 0.21 eV (62%) in rev-vdW-DF2, 0.19 eV (57%) in RPBE. An apparent activation energy of sticking is only a rough measure of the saddle's energy from the gas. RPBE has no dispersion term, so can put a state that dispersion binds, as it does a large adsorbed molecule, far too high. The methods' agreement is therefore also counted without it."], "members": [{"member": "at an atom of a step's edge and a top atom bonded to it (bare Si and bare C)", "r²SCAN+rVV10": 1.16, "HSE06-D3(BJ)": 1.09, "rev-vdW-DF2": 1.16, "RPBE": 2.0, "ωB97M-V": 1.27}, {"member": "at an atom of a step's edge and the lower terrace's nearest (bare Si and bare C)", "r²SCAN+rVV10": 0.36, "HSE06-D3(BJ)": 0.13, "rev-vdW-DF2": 0.21, "RPBE": 1.25}, {"member": "at two neighbouring atoms of a step's edge (bare Si and bare Si)", "note": "Its own record lists a doubt. The program warned of one of its states in RPBE.", "r²SCAN+rVV10": 0.7, "HSE06-D3(BJ)": 0.54, "rev-vdW-DF2": 0.46, "RPBE": 1.47, "ωB97M-V": 0.44}], "agreement": {"margin": 0.03, "all methods but RPBE": {"on_each_member's_sign": {"agree": 3, "disagree": 0}, "on_each_pair's_order": {"agree": 3, "disagree": 0}}, "all methods": {"on_each_member's_sign": {"agree": 3, "disagree": 0}, "on_each_pair's_order": {"agree": 3, "disagree": 0}}, "HSE06-D3(BJ) against r²SCAN+rVV10": {"on_each_member's_sign": {"agree": 3, "disagree": 0}, "on_each_pair's_order": {"agree": 3, "disagree": 0}, "mean_difference": -0.153, "mean_absolute_difference_as_percent_of_the_mean_size": 20.7, "mean_absolute_difference_in_changes_between_members_as_percent_of_their_mean_size": 20.0}, "rev-vdW-DF2 against r²SCAN+rVV10": {"on_each_member's_sign": {"agree": 3, "disagree": 0}, "on_each_pair's_order": {"agree": 3, "disagree": 0}, "mean_difference": -0.13, "mean_absolute_difference_as_percent_of_the_mean_size": 17.6, "mean_absolute_difference_in_changes_between_members_as_percent_of_their_mean_size": 30.0}, "ωB97M-V against r²SCAN+rVV10": {"on_each_member's_sign": {"agree": 2, "disagree": 0}, "on_each_pair's_order": {"agree": 1, "disagree": 0}, "mean_difference": -0.075, "mean_absolute_difference_as_percent_of_the_mean_size": 19.9, "mean_absolute_difference_in_changes_between_members_as_percent_of_their_mean_size": 80.4}, "RPBE against r²SCAN+rVV10": {"on_each_member's_sign": {"agree": 3, "disagree": 0}, "on_each_pair's_order": {"agree": 3, "disagree": 0}, "mean_difference": 0.833, "mean_absolute_difference_as_percent_of_the_mean_size": 112.6, "mean_absolute_difference_in_changes_between_members_as_percent_of_their_mean_size": 15.0}}}, {"quantity": "the adsorption energy, in eV", "methods_and_checks": ["Plane-wave PAW DFT on slabs in the DFT code, with no zero-point terms. A learned potential proposed the structures, r²SCAN+rVV10 converged them, and any other method is a single point on those. This sort of step missed our check against measurements. Against 3 measured activation energies of hydrides' and HCl's sticking on Si(001) and Ge(001), with zero-point terms added and the lowest of our mechanisms for each, r²SCAN+rVV10 was off by 0.33 eV on average (98% of their mean size), and too low in each. On the same structures the error was 0.26 eV (77%) in HSE06-D3(BJ), 0.21 eV (62%) in rev-vdW-DF2, 0.19 eV (57%) in RPBE. An apparent activation energy of sticking is only a rough measure of the saddle's energy from the gas. RPBE has no dispersion term, so can put a state that dispersion binds, as it does a large adsorbed molecule, far too high. The methods' agreement is therefore also counted without it."], "members": [{"member": "at an atom of a step's edge and a top atom bonded to it (bare Si and bare C)", "r²SCAN+rVV10": -0.38, "HSE06-D3(BJ)": -0.46, "rev-vdW-DF2": -0.37, "RPBE": 0.24, "ωB97M-V": -0.45}, {"member": "at an atom of a step's edge and the lower terrace's nearest (bare Si and bare C)", "r²SCAN+rVV10": -0.33, "HSE06-D3(BJ)": -0.43, "rev-vdW-DF2": -0.33, "RPBE": 0.19}, {"member": "at two neighbouring atoms of a step's edge (bare Si and bare Si)", "note": "Its own record lists a doubt. The program warned of one of its states in rev-vdW-DF2 and RPBE.", "r²SCAN+rVV10": -0.31, "HSE06-D3(BJ)": -0.39, "rev-vdW-DF2": -0.31, "RPBE": 0.17, "ωB97M-V": -0.36}], "agreement": {"margin": 0.03, "all methods but RPBE": {"on_each_member's_sign": {"agree": 3, "disagree": 0}, "on_each_pair's_order": {"agree": 1, "disagree": 0, "too_close_to_tell": 2}}, "all methods": {"on_each_member's_sign": {"agree": 0, "disagree": 3}, "on_each_pair's_order": {"agree": 0, "disagree": 2, "too_close_to_tell": 1}}, "HSE06-D3(BJ) against r²SCAN+rVV10": {"on_each_member's_sign": {"agree": 3, "disagree": 0}, "on_each_pair's_order": {"agree": 1, "disagree": 0, "too_close_to_tell": 2}, "mean_difference": -0.0867, "mean_absolute_difference_as_percent_of_the_mean_size": 25.5, "mean_absolute_difference_in_changes_between_members_as_percent_of_their_mean_size": 28.6}, "rev-vdW-DF2 against r²SCAN+rVV10": {"on_each_member's_sign": {"agree": 3, "disagree": 0}, "on_each_pair's_order": {"agree": 2, "disagree": 0, "too_close_to_tell": 1}, "mean_difference": 0.00333, "mean_absolute_difference_as_percent_of_the_mean_size": 1.0, "mean_absolute_difference_in_changes_between_members_as_percent_of_their_mean_size": 14.3}, "ωB97M-V against r²SCAN+rVV10": {"on_each_member's_sign": {"agree": 2, "disagree": 0}, "on_each_pair's_order": {"agree": 1, "disagree": 0}, "mean_difference": -0.06, "mean_absolute_difference_as_percent_of_the_mean_size": 17.4, "mean_absolute_difference_in_changes_between_members_as_percent_of_their_mean_size": 28.6}, "RPBE against r²SCAN+rVV10": {"on_each_member's_sign": {"agree": 0, "disagree": 3}, "on_each_pair's_order": {"agree": 0, "disagree": 2, "too_close_to_tell": 1}, "mean_difference": 0.54, "mean_absolute_difference_as_percent_of_the_mean_size": 158.8, "mean_absolute_difference_in_changes_between_members_as_percent_of_their_mean_size": 200.0}}}, {"quantity": "the reaction energy, in eV", "methods_and_checks": ["Plane-wave PAW DFT on slabs in the DFT code, with no zero-point terms. A learned potential proposed the structures, r²SCAN+rVV10 converged them, and any other method is a single point on those. This sort of step missed our check against measurements. Against 3 measured activation energies of hydrides' and HCl's sticking on Si(001) and Ge(001), with zero-point terms added and the lowest of our mechanisms for each, r²SCAN+rVV10 was off by 0.33 eV on average (98% of their mean size), and too low in each. On the same structures the error was 0.26 eV (77%) in HSE06-D3(BJ), 0.21 eV (62%) in rev-vdW-DF2, 0.19 eV (57%) in RPBE. An apparent activation energy of sticking is only a rough measure of the saddle's energy from the gas. RPBE has no dispersion term, so can put a state that dispersion binds, as it does a large adsorbed molecule, far too high. The methods' agreement is therefore also counted without it."], "members": [{"member": "at an atom of a step's edge and a top atom bonded to it (bare Si and bare C)", "r²SCAN+rVV10": -2.24, "HSE06-D3(BJ)": -2.38, "rev-vdW-DF2": -2.11, "RPBE": -1.13, "ωB97M-V": -2.43}, {"member": "at an atom of a step's edge and the lower terrace's nearest (bare Si and bare C)", "r²SCAN+rVV10": -2.87, "HSE06-D3(BJ)": -3.16, "rev-vdW-DF2": -2.83, "RPBE": -1.85}, {"member": "at two neighbouring atoms of a step's edge (bare Si and bare Si)", "note": "Its own record lists a doubt. The program warned of one of its states in RPBE.", "r²SCAN+rVV10": -2.43, "HSE06-D3(BJ)": -2.66, "rev-vdW-DF2": -2.42, "RPBE": -1.39, "ωB97M-V": -3.0}], "agreement": {"margin": 0.03, "all methods but RPBE": {"on_each_member's_sign": {"agree": 3, "disagree": 0}, "on_each_pair's_order": {"agree": 3, "disagree": 0}}, "all methods": {"on_each_member's_sign": {"agree": 3, "disagree": 0}, "on_each_pair's_order": {"agree": 3, "disagree": 0}}, "HSE06-D3(BJ) against r²SCAN+rVV10": {"on_each_member's_sign": {"agree": 3, "disagree": 0}, "on_each_pair's_order": {"agree": 3, "disagree": 0}, "mean_difference": -0.22, "mean_absolute_difference_as_percent_of_the_mean_size": 8.8, "mean_absolute_difference_in_changes_between_members_as_percent_of_their_mean_size": 23.8}, "rev-vdW-DF2 against r²SCAN+rVV10": {"on_each_member's_sign": {"agree": 3, "disagree": 0}, "on_each_pair's_order": {"agree": 3, "disagree": 0}, "mean_difference": 0.06, "mean_absolute_difference_as_percent_of_the_mean_size": 2.4, "mean_absolute_difference_in_changes_between_members_as_percent_of_their_mean_size": 19.0}, "ωB97M-V against r²SCAN+rVV10": {"on_each_member's_sign": {"agree": 2, "disagree": 0}, "on_each_pair's_order": {"agree": 1, "disagree": 0}, "mean_difference": -0.38, "mean_absolute_difference_as_percent_of_the_mean_size": 16.3, "mean_absolute_difference_in_changes_between_members_as_percent_of_their_mean_size": 200.0}, "RPBE against r²SCAN+rVV10": {"on_each_member's_sign": {"agree": 3, "disagree": 0}, "on_each_pair's_order": {"agree": 3, "disagree": 0}, "mean_difference": 1.06, "mean_absolute_difference_as_percent_of_the_mean_size": 42.0, "mean_absolute_difference_in_changes_between_members_as_percent_of_their_mean_size": 14.3}}}]}